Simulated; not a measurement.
{"material": "Si₀.₈₇₅Ge₀.₀₃₁₂₅Sn₀.₀₉₃₇₅/Si on Si(001)", "family": "junctions of silicon, germanium and tin", "design": {"substrate": "Si", "face": "001", "first": "Si0.875Ge0.03125Sn0.09375", "second": "Si"}, "junction": "Si₀.₈₇₅Ge₀.₀₃₁₂₅Sn₀.₀₉₃₇₅/Si on Si(001)", "substrate": "Si", "face": "001", "method": "VASP. Each layer is strained to the substrate's lattice and relaxed in r²SCAN+rVV10. Its band edges are HSE06's, plus the shift that spin–orbit coupling gives the valence edge in r²SCAN. A superlattice of the two, relaxed in r²SCAN, lines them up. An alloy's conduction edge is the centre of its lowest unfolded valley. Its valence edge comes from the centre of its cell's three top levels, split again by the standard three-band formula, with its parents' calculated splitting under this strain and the cell's own strength of spin–orbit coupling.", "check_against_measurements": {"summary": "Against 19 measured junctions on (001), the barrier for holes missed by 0.10 eV on average, which passed narrowly. Most were measured by only one laboratory each, 17 have pure silicon as one side, and only three differ in tin, by up to 10%. The four barriers for electrons all join silicon to alloys with at most 35% germanium, so those in germanium-rich or tin alloys are unchecked, as are junctions of germanium with its tin alloys, the (110) face and the gaps.", "properties": {"barrier for holes": {"bar": "met", "least_change_taken_as_resolved": "0.2 eV"}, "barrier for electrons": {"bar": "missed, with only four measured junctions against the six needed, though those were 0.05 eV off on average", "least_change_taken_as_resolved": "0.2 eV"}}}, "limits": "The atoms are at rest and the interfaces abrupt. Each layer is taken as coherent and uniform, whether or not it could be grown so. This method's gaps are mostly too small, by up to about 0.3 eV in cubic III–V compounds, 0.5 in cubic II–VI ones and 0.9 in ZnO, so it can close a narrow gap that is really open. Against the centre of the top levels in cells of 256 atoms, in r²SCAN without spin–orbit coupling, an alloy's valence edge was mostly within 0.04 eV, but up to 0.12 too low in alloys of very unlike anions, whose highest, partly localised level lay up to 0.18 above it. The small cell also mixes the valleys, so the conduction edge can lie 0.3 eV above the cell's lowest level, and is then uncertain by about 0.1.", "definition": "A barrier is the step in energy that a carrier meets in passing from the first layer into the second, as the mean of the superlattice's two interfaces. For electrons it is the second layer's conduction edge less the first's, and for holes the first layer's valence edge less the second's.", "barriers_eV": {"HSE06": {"electrons": 0.018, "holes": 0.381}, "HSE06 with spin–orbit coupling": {"electrons": 0.018, "holes": 0.427}}, "alignment_as_calculated": "of type I, with both carriers in the first layer, though its smaller barrier is near enough to zero for the method's error to change the type", "first_layer": {"material": "Si0.875Ge0.03125Sn0.09375", "cell": "one special quasirandom structure of 32 atoms", "unstrained_a_by_Vegards_law_A": 5.542, "mean_strain_in_plane_percent": -1.98, "strain_along_growth_axis_percent": 1.4, "mean_tensile_stress_in_plane_GPa": -3.4, "mean_bond_lengths_A": {"Si–Ge": 2.387, "Si–Si": 2.349, "Si–Sn": 2.509, "Sn–Sn": 2.675}, "band_gap_eV": {"HSE06": 0.739, "HSE06 with spin–orbit coupling": 0.678}, "HSE06_valleys_above_conduction_edge_eV": {"Δ": [0.0, 0.0, 0.23], "X": [0.08, 0.11, 0.28], "L": [0.98, 0.94, 0.98, 0.98], "Γ": [1.97]}, "splitting_of_top_two_valence_bands_from_its_parents_under_this_strain_eV": 0.092, "small_cells_own_highest_level_above_the_valence_edge_eV": 0.074, "structure_before_relaxing": {"cell_A": [[7.682, 0.0, 0.0], [0.0, 7.682, 0.0], [0.0, 0.0, 11.295]], "symbols": ["Si", "Si", "Si", "Si", "Si", "Si", "Si", "Si", "Si", "Si", "Si", "Si", "Si", "Si", "Si", "Si", "Ge", "Si", "Si", "Si", "Sn", "Si", "Si", "Si", "Si", "Si", "Si", "Si", "Si", "Sn", "Sn", "Si"], "positions_A": [[0.0, 0.0, 0.706], [1.92, 0.0, 2.118], [1.92, 1.92, 3.53], [0.0, 1.92, 4.942], [0.0, 0.0, 6.353], [1.92, 0.0, 7.765], [1.92, 1.92, 9.177], [0.0, 1.92, 10.589], [0.0, 3.841, 0.706], [1.92, 3.841, 2.118], [1.92, 5.762, 3.53], [0.0, 5.762, 4.942], [0.0, 3.841, 6.353], [1.92, 3.841, 7.765], [1.92, 5.762, 9.177], [0.0, 5.762, 10.589], [3.841, 0.0, 0.706], [5.762, 0.0, 2.118], [5.762, 1.92, 3.53], [3.841, 1.92, 4.942], [3.841, 0.0, 6.353], [5.762, 0.0, 7.765], [5.762, 1.92, 9.177], [3.841, 1.92, 10.589], [3.841, 3.841, 0.706], [5.762, 3.841, 2.118], [5.762, 5.762, 3.53], [3.841, 5.762, 4.942], [3.841, 3.841, 6.353], [5.762, 3.841, 7.765], [5.762, 5.762, 9.177], [3.841, 5.762, 10.589]]}, "structure_after_relaxing": {"cell_A": [[7.682, 0.0, 0.0], [0.0, 7.682, 0.0], [0.0, 0.0, 11.239]], "symbols": ["Si", "Si", "Si", "Si", "Si", "Si", "Si", "Si", "Si", "Si", "Si", "Si", "Si", "Si", "Si", "Si", "Ge", "Si", "Si", "Si", "Sn", "Si", "Si", "Si", "Si", "Si", "Si", "Si", "Si", "Sn", "Sn", "Si"], "positions_A": [[0.032, 0.017, 0.752], [1.89, 0.017, 2.146], [1.897, 1.918, 3.463], [0.041, 1.911, 4.874], [0.036, 0.025, 6.309], [1.814, -0.004, 7.84], [1.9, 1.941, 9.15], [0.026, 1.925, 10.59], [0.021, 3.817, 0.739], [1.901, 3.818, 2.112], [1.894, 5.763, 3.459], [0.021, 5.784, 4.895], [0.132, 3.834, 6.192], [1.909, 3.838, 7.712], [1.894, 5.733, 9.16], [0.137, 5.75, 10.694], [3.802, 0.015, 0.754], [5.784, -0.002, 2.126], [5.787, 1.94, 3.487], [3.807, 2.006, 4.761], [3.829, 0.017, 6.312], [5.892, 0.123, 7.741], [5.787, 1.855, 9.255], [3.821, 1.923, 10.543], [3.819, 3.815, 0.734], [5.781, 3.839, 2.083], [5.785, 5.74, 3.487], [3.82, 5.681, 4.781], [3.69, 3.831, 6.175], [5.748, 3.737, 7.597], [5.782, 5.835, 9.256], [3.703, 5.743, 10.643]]}}, "second_layer": {"material": "Si", "cell": "four atoms", "unstrained_a_by_Vegards_law_A": 5.432, "mean_strain_in_plane_percent": 0.0, "strain_along_growth_axis_percent": 0.0, "mean_tensile_stress_in_plane_GPa": 0.0, "mean_bond_lengths_A": {"Si–Si": 2.352}, "band_gap_eV": {"HSE06": 1.138, "HSE06 with spin–orbit coupling": 1.123}, "HSE06_valleys_above_conduction_edge_eV": {"Δ": [-0.0, -0.0, 0.0], "X": [0.15, 0.15, 0.15], "L": [1.1, 1.1, 1.1, 1.1], "Γ": [2.18]}, "r2SCAN_splitting_of_top_two_valence_bands_eV": 0.0, "structure_before_relaxing": {"cell_A": [[3.841, 0.0, 0.0], [0.0, 3.841, 0.0], [0.0, 0.0, 5.432]], "symbols": ["Si", "Si", "Si", "Si"], "positions_A": [[0.0, 0.0, 0.679], [1.92, 0.0, 2.037], [1.92, 1.92, 3.395], [0.0, 1.92, 4.753]]}, "structure_after_relaxing": {"cell_A": [[3.841, 0.0, 0.0], [0.0, 3.841, 0.0], [0.0, 0.0, 5.432]], "symbols": ["Si", "Si", "Si", "Si"], "positions_A": [[0.0, 0.0, 0.679], [1.92, 0.0, 2.037], [1.92, 1.92, 3.395], [0.0, 1.92, 4.753]]}}, "superlattice_before_relaxing": {"cell_A": [[7.682, 0.0, 0.0], [0.0, 7.682, 0.0], [0.0, 0.0, 33.154]], "symbols": ["Si", "Si", "Si", "Si", "Si", "Si", "Si", "Si", "Si", "Si", "Si", "Si", "Si", "Si", "Si", "Si", "Ge", "Si", "Si", "Si", "Sn", "Si", "Si", "Si", "Si", "Si", "Si", "Si", "Si", "Sn", "Sn", "Si", "Si", "Si", "Si", "Si", "Si", "Si", "Si", "Si", "Ge", "Si", "Si", "Si", "Si", "Si", "Si", "Si", "Si", "Si", "Si", "Si", "Si", "Si", "Si", "Si", "Si", "Si", "Si", "Si", "Si", "Si", "Si", "Si", "Si", "Si", "Si", "Si", "Si", "Si", "Si", "Si", "Si", "Si", "Si", "Si", "Si", "Si", "Si", "Si", "Si", "Si", "Si", "Si", "Si", "Si", "Si", "Si", "Si", "Si", "Si", "Si", "Si", "Si", "Si", "Si"], "positions_A": [[0.032, 0.017, 0.752], [1.89, 0.017, 2.146], [1.897, 1.918, 3.463], [0.041, 1.911, 4.874], [0.036, 0.025, 6.309], [1.814, 7.678, 7.84], [1.9, 1.941, 9.15], [0.026, 1.925, 10.59], [0.021, 3.817, 0.739], [1.901, 3.818, 2.112], [1.894, 5.763, 3.459], [0.021, 5.784, 4.895], [0.132, 3.834, 6.192], [1.909, 3.838, 7.712], [1.894, 5.733, 9.16], [0.137, 5.75, 10.694], [3.802, 0.015, 0.754], [5.784, 7.68, 2.126], [5.787, 1.94, 3.487], [3.807, 2.006, 4.761], [3.829, 0.017, 6.312], [5.892, 0.123, 7.741], [5.787, 1.855, 9.255], [3.821, 1.923, 10.543], [3.819, 3.815, 0.734], [5.781, 3.839, 2.083], [5.785, 5.74, 3.487], [3.82, 5.681, 4.781], [3.69, 3.831, 6.175], [5.748, 3.737, 7.597], [5.782, 5.835, 9.256], [3.703, 5.743, 10.643], [0.032, 0.017, 11.99], [1.89, 0.017, 13.384], [1.897, 1.918, 14.702], [0.041, 1.911, 16.113], [0.021, 3.817, 11.977], [1.901, 3.818, 13.351], [1.894, 5.763, 14.697], [0.021, 5.784, 16.134], [3.802, 0.015, 11.993], [5.784, 7.68, 13.364], [5.787, 1.94, 14.726], [3.807, 2.006, 16.0], [3.819, 3.815, 11.972], [5.781, 3.839, 13.321], [5.785, 5.74, 14.726], [3.82, 5.681, 16.02], [0.0, 0.0, 17.537], [1.92, 0.0, 18.895], [1.92, 1.92, 20.253], [0.0, 1.92, 21.611], [0.0, 0.0, 22.969], [1.92, 0.0, 24.327], [1.92, 1.92, 25.685], [0.0, 1.92, 27.043], [0.0, 0.0, 28.401], [1.92, 0.0, 29.759], [1.92, 1.92, 31.117], [0.0, 1.92, 32.475], [0.0, 3.841, 17.537], [1.92, 3.841, 18.895], [1.92, 5.762, 20.253], [0.0, 5.762, 21.611], [0.0, 3.841, 22.969], [1.92, 3.841, 24.327], [1.92, 5.762, 25.685], [0.0, 5.762, 27.043], [0.0, 3.841, 28.401], [1.92, 3.841, 29.759], [1.92, 5.762, 31.117], [0.0, 5.762, 32.475], [3.841, 0.0, 17.537], [5.762, 0.0, 18.895], [5.762, 1.92, 20.253], [3.841, 1.92, 21.611], [3.841, 0.0, 22.969], [5.762, 0.0, 24.327], [5.762, 1.92, 25.685], [3.841, 1.92, 27.043], [3.841, 0.0, 28.401], [5.762, 0.0, 29.759], [5.762, 1.92, 31.117], [3.841, 1.92, 32.475], [3.841, 3.841, 17.537], [5.762, 3.841, 18.895], [5.762, 5.762, 20.253], [3.841, 5.762, 21.611], [3.841, 3.841, 22.969], [5.762, 3.841, 24.327], [5.762, 5.762, 25.685], [3.841, 5.762, 27.043], [3.841, 3.841, 28.401], [5.762, 3.841, 29.759], [5.762, 5.762, 31.117], [3.841, 5.762, 32.475]]}, "superlattice_after_relaxing": {"cell_A": [[7.682, 0.0, 0.0], [0.0, 7.682, 0.0], [0.0, 0.0, 33.154]], "symbols": ["Si", "Si", "Si", "Si", "Si", "Si", "Si", "Si", "Si", "Si", "Si", "Si", "Si", "Si", "Si", "Si", "Ge", "Si", "Si", "Si", "Sn", "Si", "Si", "Si", "Si", "Si", "Si", "Si", "Si", "Sn", "Sn", "Si", "Si", "Si", "Si", "Si", "Si", "Si", "Si", "Si", "Ge", "Si", "Si", "Si", "Si", "Si", "Si", "Si", "Si", "Si", "Si", "Si", "Si", "Si", "Si", "Si", "Si", "Si", "Si", "Si", "Si", "Si", "Si", "Si", "Si", "Si", "Si", "Si", "Si", "Si", "Si", "Si", "Si", "Si", "Si", "Si", "Si", "Si", "Si", "Si", "Si", "Si", "Si", "Si", "Si", "Si", "Si", "Si", "Si", "Si", "Si", "Si", "Si", "Si", "Si", "Si"], "positions_A": [[-0.023, -0.002, 0.722], [1.891, -0.009, 2.07], [1.889, 1.916, 3.393], [0.059, 1.91, 4.861], [0.042, 0.031, 6.316], [1.811, 7.678, 7.855], [1.898, 1.944, 9.164], [0.034, 1.931, 10.622], [-0.009, 3.849, 0.689], [1.887, 3.858, 2.068], [1.889, 5.776, 3.449], [0.026, 5.79, 4.904], [0.141, 3.832, 6.192], [1.908, 3.838, 7.721], [1.89, 5.729, 9.176], [0.147, 5.739, 10.733], [3.859, -0.002, 0.728], [5.786, 7.684, 2.157], [5.79, 1.948, 3.502], [3.785, 2.006, 4.741], [3.824, 0.024, 6.316], [5.896, 0.125, 7.752], [5.794, 1.856, 9.273], [3.818, 1.919, 10.553], [3.847, 3.849, 0.745], [5.794, 3.846, 2.098], [5.789, 5.741, 3.506], [3.813, 5.684, 4.784], [3.681, 3.826, 6.172], [5.749, 3.734, 7.598], [5.79, 5.833, 9.278], [3.697, 5.745, 10.66], [0.053, 0.018, 12.022], [1.895, 0.027, 13.459], [1.923, 1.927, 14.815], [-0.019, 1.926, 16.132], [0.03, 3.809, 12.042], [1.936, 3.803, 13.408], [1.922, 5.746, 14.755], [-0.006, 5.748, 16.11], [3.785, 0.018, 12.017], [5.784, 7.678, 13.354], [5.762, 1.916, 14.73], [3.862, 1.916, 16.133], [3.815, 3.809, 11.979], [5.75, 3.835, 13.35], [5.762, 5.756, 14.725], [3.849, 5.758, 16.11], [-0.007, -0.009, 17.477], [1.919, -0.004, 18.841], [1.921, 1.918, 20.208], [0.002, 1.919, 21.578], [0.001, -0.0, 22.946], [1.92, 0.0, 24.311], [1.92, 1.92, 25.675], [0.001, 1.918, 27.04], [0.001, 0.002, 28.412], [1.925, 0.003, 29.777], [1.92, 1.923, 31.146], [-0.01, 1.917, 32.503], [-0.011, 3.843, 17.494], [1.923, 3.84, 18.843], [1.921, 5.76, 20.211], [0.003, 5.76, 21.583], [0.001, 3.839, 22.945], [1.92, 3.84, 24.311], [1.92, 5.762, 25.674], [0.001, 5.765, 27.041], [0.002, 3.841, 28.399], [1.915, 3.842, 29.774], [1.92, 5.763, 31.142], [-0.014, 5.771, 32.493], [3.85, -0.009, 17.487], [5.764, -0.009, 18.856], [5.762, 1.916, 20.217], [3.839, 1.918, 21.579], [3.839, -0.0, 22.946], [5.761, -0.0, 24.31], [5.761, 1.92, 25.676], [3.839, 1.922, 27.039], [3.838, 0.002, 28.402], [5.754, 0.004, 29.769], [5.759, 1.928, 31.131], [3.847, 1.952, 32.503], [3.853, 3.843, 17.486], [5.76, 3.844, 18.864], [5.762, 5.761, 20.227], [3.838, 5.761, 21.583], [3.839, 3.839, 22.945], [5.762, 3.84, 24.31], [5.761, 5.762, 25.676], [3.839, 5.761, 27.04], [3.836, 3.841, 28.406], [5.764, 3.841, 29.758], [5.759, 5.758, 31.12], [3.851, 5.735, 32.493]]}, "run_times": ["r²SCAN+rVV10 relaxation of a strained layer in VASP, 2 runs (4 to 32 atoms): 43 to 905 s each on 16 vCPUs (AMD EPYC).", "r²SCAN and HSE06 levels of a strained layer in VASP, 2 runs (4 to 32 atoms): 32 to 671 s each on 16 vCPUs (Intel Xeon).", "r²SCAN levels of a strained layer, without and with spin–orbit coupling, in VASP, 2 runs (4 to 32 atoms): 29 to 238 s each on 16 vCPUs (AMD EPYC, Intel Xeon).", "r²SCAN relaxation of the superlattice in VASP (96 atoms): 418 s on 60 vCPUs (Intel Xeon)."]}